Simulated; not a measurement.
{"formula": "MgCdS2", "space_group": "I-42d", "property": "Bader charges", "method": {"name": "r²SCAN, with Bader's analysis of the density", "program": "our DFT code", "known_error": "In our tests on over 100 crystals, our DFT code's and VASP's mean charges of an element differed by 0.01 e in the median, and by about 0.3 e at most, in perchlorates, where our DFT code's match a calculation with all the electrons."}, "notes": ["A Bader charge is not an oxidation state: in a salt it's usually smaller, and in an alloy it also counts how the atoms share the space.", "Our own script averages the atoms' charges, and gives any maximum of the density on a bond between two like atoms of a non-metal or metalloid to those atoms.", "The remaining notes are on the crystal's structure and ground state.", "The gap in r²SCAN is typically 20 to 30% too narrow, by our tests."], "structure": {"cell": {"a": 5.763, "c": 11.54}, "sites": [["Mg", "4a", 0, 0, 0], ["Cd", "4b", 0, 0, 0.5], ["S", "8d", 0.2351, 0.25, 0.125]], "relaxed_in": "r²SCAN", "starting_structure": "a calculated one from the Alexandria database"}, "values": {"mean_charges_e": {"Mg": 1.68, "Cd": 0.94, "S": -1.31}, "mean_basin_volumes_Å3": {"Mg": 6.4, "Cd": 20.6, "S": 34.4}}, "ground_state": {"method": "r²SCAN", "program": "our DFT code", "energy_above_hull_meV_per_atom": 16, "magnetic_order": "none"}, "run_times": {"this_property": ["Our DFT code, r²SCAN single point with Bader charges (8 atoms, 200 k-points): 13 s on 4 vCPUs (AMD EPYC)."]}}